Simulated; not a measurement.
{"formula": "Gd6IrO12", "space_group": "R-3", "property": "surface energy and band edges", "of": {"face": "(1 1 -2 0)", "termination": "Gd, with O at 0.26 Å beneath it as cut"}, "method": {"name": "r²SCAN on a slab", "program": "dft", "known_error": "Magnets with a gap are untested, and on ten faces of other crystals ionisation energies were on average 0.8 eV too low in r²SCAN and 0.4 eV off in HSE06, and up to 1.7 and 1.1 too low."}, "notes": ["The slab was started in the crystal's magnetic order, and no other was tried at the face.", "The band edges are the crystal's own, and leave out the face's states in the gap.", "The moments are sizes, for each element's outermost atoms, however deep those lie. Each is within a sphere whose radius is about 0.4 of its atom's shortest bond, so a change in that bond at the face changes the value by that alone.", "The cut breaks 22.2 Gd–O (2.27 to 2.66 Å) bonds per nm², for the two new faces together.", "The slab's atoms weren't shaken in DFT, so any distortion that orders the orbitals at the face may have been missed. In our tests with a U on six faces whose ions have a choice of orbitals, shaking lowered two surface energies, by 12 and 23%.", "The slab is bare and stoichiometric. A learned potential (PET-OMat, with Tb for Gd) chose its cut and starting positions, from which r²SCAN relaxed it, with its middle held. A reconstruction may have been missed.", "The remaining notes are on the crystal's structure and ground state.", "With spin–orbit coupling a gap in r²SCAN is usually too narrow, so it needn't be nearer the real one than the gap without.", "The magnetic orders were compared without spin–orbit coupling, which is strong on Ir, and can change which is lowest.", "r²SCAN can choose the wrong magnetic order, or give one to a crystal that really has none."], "caution": "The crystal's structure or ground state is in some doubt; see the notes after the results.", "values": {"surface_energy_J_per_m2": 1.24, "ionisation_energy_eV": 3.97, "electron_affinity_eV": 2.95, "gap_at_face_eV": 0.83, "filled_surface_states_above_valence_top_eV": 0.19, "tensile_surface_stress_averaged_over_directions_N_per_m": 1.1, "outer_atoms_move_out_from_slab_middle_A": {"Gd": -0.2}, "moment_within_spheres_of_topmost_atoms_μB": {"Gd": 6.74, "Ir": 1.1}, "their_moment_within_spheres_in_the_crystal_μB": {"Gd": 6.83, "Ir": 1.21}}, "structure": {"cell": {"a": 9.893, "c": 9.455}, "sites": [["Gd", "18f", 0.0447, 0.2558, 0.6452], ["Ir", "3a", 0, 0, 0], ["O", "18f", 0.0345, 0.2247, 0.4019], ["O", "18f", 0.0418, 0.1839, 0.8904]], "relaxed_in": "r²SCAN", "starting_structure": "a guess, made by putting other elements into another crystal's structure, and relaxing or resizing it with learned potentials", "slab": {"atoms": 190, "thickness_A": 24.7, "surface_cell": {"a": 8.51, "b": 13.05, "gamma": 103.3}}}, "ground_state": {"method": "r²SCAN", "program": "dft", "energy_above_hull_meV_per_atom": 0, "magnetic_order": "antiferromagnetic"}, "notes_on_the_results": {"notes": ["A calculation of the band edges in HSE06 failed.", "The values leave out spin–orbit coupling, which takes the crystal's gap from 1.02 to 0.85 eV, and can move both band edges.", "The remaining notes are on the crystal's structure and ground state.", "The ground state's band edges weren't searched for again with spin–orbit coupling, so its gap with that may be too wide.", "Without a U, the gap in r²SCAN of a compound with moments on an open d shell can be several times too narrow."]}, "run_times": {"this_property": ["The learned potential PET-OMat, first guess at the structure, which DFT may not use (38 atoms): 10 s on 4 vCPUs (Intel Xeon).", "The learned potential PET-OMat, screening and relaxations of candidate slabs, 5 runs: from 8 s (at most 96 atoms) to 15 min (at most 192 atoms, 10 faces) on 16 vCPUs, summing to 20 min.", "r²SCAN relaxation in a fixed cell, 6 runs (spin-polarised, cell with vacuum): from 84 s (76 atoms, 4 k-points, 7 steps) to 8.0 min (190 atoms, 6 k-points, 5 steps) on 16 vCPUs (AMD EPYC), summing to 25 min.", "r²SCAN single point, 12 runs (spin-polarised): from 17 s (38 atoms, 54 k-points) to 10 min (190 atoms, 12 k-points, cell with vacuum) on 16 vCPUs (AMD EPYC), summing to 30 min.", "r²SCAN single point with band energies, 4 runs (spin-polarised): from 13 s (38 atoms, 3×3×3 k-mesh, bands at 1 k-point) to 17 min (190 atoms, 12 k-points, bands at 17 k-points, cell with vacuum) on 16 vCPUs (AMD EPYC), summing to 27 min.", "HSE06 single point with band energies (38 atoms, 3×3×3 k-mesh, bands at 3 k-points, spin-polarised): 87 s on 32 vCPUs (AMD EPYC).", "HSE06 single point, unfinished, 2 runs (76 atoms, 4 k-points, spin-polarised, cell with vacuum): 6.3 h each on 32 vCPUs.", "HSE06 single point, out of memory (114 atoms, 4 k-points, spin-polarised, cell with vacuum): 70 s on 16 vCPUs (AMD EPYC).", "Together these used 428 vCPU-hours.", "These runs were for 3 cuts of its faces together."]}}